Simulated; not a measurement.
{"formula": "Sm2CoPdO6", "space_group": "P2_1/c", "property": "electric field gradients and quadrupole couplings", "method": {"name": "r²SCAN+U (U = 2.3 eV on Co)", "program": "our DFT code", "known_error": "In our tests on 74 crystals, none a known magnet or with a U, 83 quadrupole couplings lay typically 10% from the measured ones, but small ones can be far off, and in four salts with nearly degenerate d orbitals Fe's Mössbauer splittings were mostly 1.6 to 3 times too large."}, "notes": ["The gradients are for atoms at rest. Vzz is the tensor's principal value of largest size. A coupling is the size of eQVzz/h, for the isotope's tabulated quadrupole moment Q (Stone, IAEA, INDC(NDS)-0833, 2021). A site's number counts its element's sites in the structure's order.", "The gradients are those of the magnetic state, whose order, uneven filling of the orbitals or slight distortion can give a site a gradient or an asymmetry that the structure's symmetry forbids. Where it makes a site's atoms differ, the largest is given. An NQR line leaves out the hyperfine field of that order, which would split it.", "Any hyperfine field from the 4f moments of Sm is left out.", "The remaining notes are on the crystal's structure and ground state.", "Sm is calculated as trivalent, with its 4f electrons held in the core, so their moment and levels are left out. Its PAW file is pslibrary's, regenerated with an added f projector that was set by agreement with VASP.", "Sm's empty 4f level may really lie below the conduction band, and narrow the gap.", "In our tests on oxides, the gap in r²SCAN with a U missed measured ones by 0.5 eV on average, and was about as often too wide as too narrow.", "r²SCAN+U can choose the wrong magnetic order, or give one to a crystal that really has none."], "caution": "Some of these results are doubtful; see the notes after them.", "structure": {"cell": {"a": 5.357, "b": 5.751, "c": 9.374, "beta": 124.85}, "sites": [["Sm", "4e", 0.229, 0.0712, 0.7501], ["Co", "2a", 0, 0, 0], ["Pd", "2d", 0.5, 0, 0.5], ["O", "4e", 0.1415, 0.1932, 0.4479], ["O", "4e", 0.2572, 0.702, 0.4454], ["O", "4e", 0.3559, 0.0348, 0.2504]], "relaxed_in": "r²SCAN+U (U = 2.3 eV on Co)", "starting_structure": "a calculated one from the Alexandria database"}, "values": {"sites": {"Sm": {"Vzz_1e21_V_per_m2": null}, "Co": {"Vzz_1e21_V_per_m2": 8.96, "asymmetry": 0.66, "Vzz_axis": "at 52° to its shortest bond (to O)", "isotope": "59Co", "quadrupole_coupling_size_MHz": 91.0, "highest_NQR_line_MHz": 18.6}, "Pd": {"Vzz_1e21_V_per_m2": null}, "O1": {"Vzz_1e21_V_per_m2": 11.7, "asymmetry": 0.1, "isotope": "17O", "quadrupole_coupling_size_MHz": 7.24, "highest_NQR_line_MHz": 2.17}, "O2": {"Vzz_1e21_V_per_m2": 12.0, "asymmetry": 0.16, "isotope": "17O", "quadrupole_coupling_size_MHz": 7.42, "highest_NQR_line_MHz": 2.21}, "O3": {"Vzz_1e21_V_per_m2": 11.4, "asymmetry": 0.12, "isotope": "17O", "quadrupole_coupling_size_MHz": 7.04, "highest_NQR_line_MHz": 2.11}}}, "ground_state": {"method": "r²SCAN+U", "program": "our DFT code", "energy_above_hull_meV_per_atom": 0, "magnetic_order_without_4f_moments": "antiferromagnetic"}, "notes_on_the_results": {"notes": ["In 10²¹ V/m², Vzz comes out as −12.3 (asymmetry 0.20) at Sm. That isn't given as a value, since the 4f electrons are frozen as a round shell, which leaves out their own gradient.", "In 10²¹ V/m², Vzz comes out as +1.72 (asymmetry 0.97) at Pd. That isn't given as a value, since it's what is left of large parts that cancel, on which our codes have disagreed.", "By Löwdin's projections, Co's d orbitals hold 7.20 electrons, and dxy + dx²−y² − (dxz + dyz)/2 − dz² is +0.37, with z along the axis of Vzz. These counts move charge from anions to cations, so they compare only between sites with like neighbours, and to about 0.03 electron. A positive imbalance makes Vzz more positive, but uneven p orbitals, which aren't counted, often outweigh it.", "Where the asymmetry is near 1, Vzz's sign and axis say little.", "The remaining notes are on the crystal's structure and ground state.", "The electrons with a U may settle in several states, and this is the lowest that a search found in this cell."]}, "run_times": {"this_property": ["Our DFT code, r²SCAN+U single point with electric field gradients (40 atoms, 96 k-points, spin-polarised): 72 s on 16 vCPUs (AMD EPYC).", "Our DFT code, r²SCAN+U single point (40 atoms, 96 k-points, spin-polarised): 1.9 min on 16 vCPUs (AMD EPYC).", "Together these used 49 vCPU-minutes."]}}